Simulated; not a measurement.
{"material": "amorphous SiO₂/largely crystalline HfO₂ with an oxide layer of 50% Mg and 50% W", "family": "dipole layers between amorphous silica and largely crystalline hafnia", "design": {"dopant": "Mg", "codopant": "W", "share": 50}, "added_cations_1e14_per_cm2": {"Mg": 3.63, "W": 3.63}, "method": "Learned potentials made this structure. NEP89 quenched the two films, and PET-MAD relaxed them, and then, with every mass set to 25 u, melted the middle of the stack at 5000 K, held it at 3200 K for 4.5 ps, cooled it to 1400 K in 9 ps and then to 100 K, and relaxed it. r²SCAN at 500 eV (PAW, Γ point, dipole correction) then relaxed it for up to 12 steps, towards 0.12 eV/Å. Atoms tagged 0 stayed where the potentials put them, and those tagged 2 moved as one body. The undoped stacks' and crystalline oxides' values were calculated beforehand in the DFT code, with the same PAW files. A threshold shift is the vacuum step of a blank, which is the same stack with a layer of HfO₂, less this stack's.", "check_against_measurements": "This method missed its check: for six elements, differences between mean shifts were 0.32 V off, where 0.25 was allowed and predicting no change gives 0.44. That supports a large change's direction, and not its size. The other quantities are unchecked. No measured shift was compared for W.", "limits": "There is no silicon channel, gate metal or fixed charge, and the layer was put at the interface by hand. The potentials have no explicit long-range electrostatics. PET-MAD's energies favour large dipoles more than r²SCAN's do, so it probably exaggerates differences between layers. The slab's free faces can set its gap. The melt's height is fixed by an assumed volume for each oxide, which the added thickness mostly repeats.", "note": "This is one small glass. Its step scatters from glass to glass by 0.6 to 1.2 V, depending on the layer, so only the mean of many is a prediction. A state's shares are as the DFT code divides it among the atoms, and another division would give other shares.", "zero_of_the_shifts": "The blank only adds HfO₂ to HfO₂, which should shift nothing, yet its vacuum step lies 0.26 ± 0.05 V from that of the stack with no layer, for an unknown cause. So the zero of these shifts is unsure by about that much, and those from the blank were mostly more negative than the measured ones. This layer's mean shift is negative from the blank and positive from the stack with no layer, so the calculation doesn't show which way it moves a threshold.", "threshold_shift_of_all_cells_V": {"mean": -0.218, "standard_error": 0.084, "cells": 128, "mean_from_the_stack_with_no_layer": 0.047}, "r2SCAN": {"vacuum_step_hafnia_less_silica_eV": -2.015, "slab_gap_eV": 2.934, "highest_filled_state_shares": {"O": 0.96, "Si": 0.03, "Hf": 0.0, "Mg": 0.01, "W": 0.0}, "lowest_empty_state_shares": {"O": 0.38, "Si": 0.0, "Hf": 0.08, "Mg": 0.0, "W": 0.53}, "threshold_shift_V": 0.338, "largest_force_left_eV_per_angstrom": 0.079, "dopants": {"Mg": {"effective_coordination_number": 4.06, "oxygen_bond_angstrom": 2.008, "share_of_its_oxygens_on_Si": 0.33, "share_of_its_oxygens_on_Hf": 0.47}, "W": {"effective_coordination_number": 4.16, "oxygen_bond_angstrom": 1.803, "share_of_its_oxygens_on_Si": 0.12, "share_of_its_oxygens_on_Hf": 0.65}}, "Si_O_Si_bridges": 44, "oxygens_on_one_Si": 8, "O_O_bonds": 0}, "structure_from_the_learned_potentials": {"cell_angstrom": [10.5, 10.5, 30.0], "elements": "O O O O Si O O Si Si Si O O Si O O O O Si Si O O O O O Si Si O Si O O O O O Si Si Si O Si Si Si Si O O O O O O Si O O O O O O O O O O Si Si Si O O Si O O Si O O O Si O O O Hf O O Hf O O O Hf O O Hf O Hf Hf O O O O Hf Hf Hf O O O Hf Hf O O O O O O O Hf Hf Hf Hf O O Hf Hf O O O O Hf O O Hf Hf O Hf O Hf O O O Hf O O O O O O Hf O O O O O Mg Mg O W O O O O O O O O O W O Mg O W Mg O O O O W", "tags": "010010111110011101101110100110101000000001110010011010100001000001101110212112121222212221121112211222222211111112221111121121121212121222221211111111111111111111111111", "positions_angstrom": [[6.782, 2.084, 7.725], [9.605, 8.576, 10.788], [2.41, 1.189, 8.523], [6.141, 0.869, 5.486], [10.051, 8.046, 14.718], [6.708, 7.78, 6.754], [6.084, 8.07, 13.149], [9.111, 0.773, 11.943], [9.986, 5.142, 9.97], [5.676, 8.678, 11.703], [1.664, 2.753, 10.954], [4.824, 8.987, 5.607], [7.979, 6.825, 7.172], [3.199, 0.662, 10.852], [4.921, 5.447, 10.493], [9.304, 3.756, 10.533], [10.348, 5.186, 8.408], [2.916, 9.538, 10.806], [8.39, 7.681, 10.12], [9.706, 1.882, 8.128], [1.682, 9.094, 11.796], [3.649, 3.187, 15.081], [8.85, 6.179, 10.536], [5.014, 4.557, 7.923], [6.139, 1.011, 11.617], [10.426, 5.354, 6.792], [1.465, 5.712, 6.34], [9.102, 3.7, 12.164], [2.336, 9.199, 9.371], [2.702, 5.34, 8.618], [8.975, 2.151, 12.774], [10.083, 3.88, 6.236], [7.606, 0.29, 11.804], [9.359, 0.531, 8.962], [7.016, 2.098, 6.113], [4.957, 0.007, 6.214], [5.346, 5.989, 5.664], [6.513, 0.741, 8.583], [1.21, 9.049, 8.246], [5.143, 7.518, 6.274], [9.977, 2.309, 6.582], [6.911, 8.211, 10.66], [10.034, 10.232, 12.722], [0.062, 4.068, 12.75], [9.336, 6.486, 6.297], [7.905, 10.429, 8.601], [4.189, 8.508, 11.028], [2.366, 6.455, 7.491], [0.948, 1.643, 6.247], [5.351, 10.239, 12.217], [5.963, 1.15, 10.02], [7.331, 5.355, 7.361], [10.423, 7.7, 13.178], [8.602, 1.874, 5.773], [3.787, 3.234, 9.682], [1.222, 7.476, 8.036], [6.362, 3.542, 5.712], [3.753, 7.246, 7.137], [2.174, 0.802, 6.927], [1.371, 4.138, 11.782], [5.979, 4.816, 6.642], [10.334, 9.829, 8.521], [5.356, 10.391, 7.812], [4.13, 4.898, 9.239], [1.809, 9.721, 6.899], [0.931, 5.314, 10.736], [2.782, 2.0, 9.949], [3.577, 0.885, 6.106], [9.687, 0.97, 10.464], [2.549, 4.56, 12.862], [0.108, 8.855, 12.05], [8.545, 7.534, 8.492], [7.617, 5.52, 22.688], [1.096, 1.718, 15.963], [2.365, 6.64, 22.984], [3.798, 4.161, 19.742], [5.241, 9.426, 19.356], [9.367, 1.388, 22.986], [5.9, 6.78, 20.794], [7.615, 8.047, 22.496], [6.416, 9.861, 16.862], [4.115, 4.056, 24.084], [4.107, 2.799, 22.501], [5.866, 8.012, 24.447], [2.365, 1.391, 22.986], [7.413, 3.052, 15.786], [5.867, 6.638, 22.979], [4.114, 9.305, 24.082], [2.368, 5.206, 24.514], [8.113, 6.242, 18.323], [6.767, 4.283, 19.411], [0.612, 8.046, 22.498], [7.709, 5.929, 20.209], [0.652, 7.848, 20.354], [4.039, 2.392, 20.313], [5.868, 5.204, 24.508], [0.613, 2.797, 22.503], [3.523, 0.935, 18.86], [2.591, 5.544, 18.911], [5.866, 1.389, 22.984], [9.366, 2.761, 24.456], [2.363, 8.013, 24.454], [5.865, 10.453, 24.511], [2.366, 10.455, 24.512], [4.115, 0.274, 22.692], [7.615, 2.796, 22.5], [5.579, 1.588, 17.622], [7.359, 1.268, 16.642], [6.701, 9.167, 14.741], [1.515, 0.222, 19.518], [7.602, 4.351, 17.411], [1.005, 4.315, 19.21], [0.937, 6.897, 18.638], [0.615, 9.302, 24.083], [7.616, 9.301, 24.081], [9.366, 10.451, 24.512], [5.45, 4.994, 13.84], [6.993, 0.659, 14.689], [9.036, 4.172, 20.537], [4.183, 7.912, 20.323], [2.486, 6.657, 20.82], [7.616, 0.272, 22.694], [0.84, 3.471, 17.222], [7.654, 2.631, 20.253], [9.365, 8.01, 24.45], [0.223, 3.04, 20.466], [9.428, 6.836, 20.85], [7.617, 4.055, 24.081], [5.879, 1.73, 20.777], [9.365, 5.204, 24.51], [9.211, 0.31, 16.766], [0.616, 4.053, 24.087], [2.148, 1.741, 20.867], [5.865, 2.764, 24.452], [10.468, 9.6, 19.89], [0.616, 0.27, 22.693], [0.618, 5.519, 22.694], [2.364, 2.763, 24.458], [9.368, 6.638, 22.981], [4.107, 8.049, 22.498], [9.34, 1.596, 20.832], [4.115, 5.522, 22.693], [5.556, 4.891, 16.828], [9.638, 4.42, 17.198], [7.151, 2.661, 13.867], [3.743, 7.626, 16.598], [1.034, 4.18, 15.201], [2.703, 4.566, 14.753], [1.375, 9.882, 17.617], [3.858, 7.101, 18.493], [8.515, 8.566, 14.842], [0.015, 7.068, 15.829], [5.918, 2.415, 12.33], [2.54, 9.166, 20.282], [7.596, 5.751, 15.559], [3.518, 6.158, 15.284], [0.511, 9.471, 14.994], [0.419, 0.139, 16.347], [0.595, 1.908, 18.651], [9.93, 6.391, 17.477], [7.749, 4.324, 12.696], [5.851, 5.845, 15.351], [5.854, 4.468, 11.917], [2.48, 4.63, 17.136], [3.782, 9.609, 16.751], [8.032, 2.392, 18.27], [5.564, 7.665, 15.714], [4.873, 10.407, 17.89]]}, "structure_after_r2SCAN": {"cell_angstrom": [10.5, 10.5, 30.0], "elements": "O O O O Si O O Si Si Si O O Si O O O O Si Si O O O O O Si Si O Si O O O O O Si Si Si O Si Si Si Si O O O O O O Si O O O O O O O O O O Si Si Si O O Si O O Si O O O Si O O O Hf O O Hf O O O Hf O O Hf O Hf Hf O O O O Hf Hf Hf O O O Hf Hf O O O O O O O Hf Hf Hf Hf O O Hf Hf O O O O Hf O O Hf Hf O Hf O Hf O O O Hf O O O O O O Hf O O O O O Mg Mg O W O O O O O O O O O W O Mg O W Mg O O O O W", "tags": "010010111110011101101110100110101000000001110010011010100001000001101110212112121222212221121112211222222211111112221111121121121212121222221211111111111111111111111111", "positions_angstrom": [[6.782, 2.084, 7.725], [9.635, 8.556, 10.756], [2.41, 1.189, 8.523], [6.141, 0.869, 5.486], [9.879, 7.851, 14.615], [6.708, 7.78, 6.754], [5.95, 7.747, 13.045], [9.136, 0.716, 11.929], [10.0, 5.096, 9.968], [5.665, 8.498, 11.647], [1.648, 2.675, 10.951], [4.824, 8.987, 5.607], [7.979, 6.825, 7.172], [3.242, 0.632, 10.858], [4.916, 5.435, 10.502], [9.284, 3.711, 10.495], [10.348, 5.186, 8.408], [2.922, 9.518, 10.793], [8.426, 7.641, 10.113], [9.706, 1.882, 8.128], [1.72, 9.035, 11.807], [3.538, 2.882, 15.056], [8.887, 6.149, 10.538], [5.014, 4.557, 7.923], [6.161, 0.854, 11.637], [10.426, 5.354, 6.792], [1.465, 5.712, 6.34], [9.056, 3.636, 12.12], [2.323, 9.212, 9.368], [2.702, 5.34, 8.618], [8.939, 2.093, 12.752], [10.083, 3.88, 6.236], [7.652, 0.186, 11.767], [9.359, 0.531, 8.962], [7.016, 2.098, 6.113], [4.957, 0.007, 6.214], [5.346, 5.989, 5.664], [6.513, 0.741, 8.583], [1.21, 9.049, 8.246], [5.143, 7.518, 6.274], [9.977, 2.309, 6.582], [6.938, 8.138, 10.638], [10.084, 10.191, 12.704], [0.006, 4.014, 12.719], [9.336, 6.486, 6.297], [7.905, 10.429, 8.601], [4.204, 8.496, 10.929], [2.366, 6.455, 7.491], [0.948, 1.643, 6.247], [5.467, 10.039, 12.324], [5.94, 1.023, 10.046], [7.331, 5.355, 7.361], [10.394, 7.609, 13.099], [8.602, 1.874, 5.773], [3.782, 3.229, 9.704], [1.222, 7.476, 8.036], [6.362, 3.542, 5.712], [3.753, 7.246, 7.137], [2.174, 0.802, 6.927], [1.34, 4.05, 11.789], [5.979, 4.816, 6.642], [10.334, 9.829, 8.521], [5.356, 10.391, 7.812], [4.13, 4.898, 9.239], [1.809, 9.721, 6.899], [0.945, 5.235, 10.737], [2.793, 1.973, 9.952], [3.577, 0.885, 6.106], [9.71, 0.962, 10.461], [2.506, 4.405, 12.897], [0.135, 8.806, 12.028], [8.545, 7.534, 8.492], [7.502, 5.212, 22.616], [0.816, 1.463, 15.895], [2.25, 6.331, 22.912], [3.678, 3.853, 19.671], [5.126, 9.117, 19.254], [9.252, 1.08, 22.914], [5.772, 6.493, 20.736], [7.5, 7.738, 22.424], [6.257, 9.624, 16.737], [4.0, 3.747, 24.012], [3.992, 2.491, 22.429], [5.75, 7.704, 24.375], [2.25, 1.082, 22.914], [7.301, 2.823, 15.769], [5.752, 6.33, 22.907], [4.0, 8.996, 24.01], [2.253, 4.897, 24.442], [7.99, 5.978, 18.288], [6.654, 4.002, 19.404], [0.497, 7.738, 22.426], [7.597, 5.651, 20.16], [0.547, 7.528, 20.275], [3.926, 2.088, 20.234], [5.754, 4.896, 24.436], [0.498, 2.488, 22.431], [3.396, 0.639, 18.79], [2.481, 5.238, 18.824], [5.751, 1.08, 22.912], [9.251, 2.452, 24.384], [2.248, 7.704, 24.382], [5.75, 10.144, 24.439], [2.252, 10.146, 24.44], [4.0, -0.035, 22.62], [7.5, 2.488, 22.428], [5.463, 1.326, 17.597], [7.222, 1.013, 16.588], [6.53, 8.995, 14.565], [1.388, -0.091, 19.46], [7.472, 4.09, 17.386], [0.912, 3.998, 19.132], [0.807, 6.58, 18.554], [0.5, 8.993, 24.011], [7.501, 8.992, 24.009], [9.251, 10.143, 24.441], [5.405, 4.703, 13.846], [6.946, 0.473, 14.632], [8.938, 3.872, 20.477], [4.072, 7.617, 20.236], [2.376, 6.334, 20.74], [7.501, -0.037, 22.622], [0.689, 3.199, 17.141], [7.542, 2.334, 20.19], [9.25, 7.701, 24.378], [0.111, 2.735, 20.391], [9.328, 6.531, 20.794], [7.502, 3.746, 24.009], [5.765, 1.429, 20.716], [9.25, 4.895, 24.438], [9.012, -0.05, 16.852], [0.501, 3.744, 24.015], [2.034, 1.437, 20.8], [5.75, 2.455, 24.38], [10.348, 9.276, 19.821], [0.501, -0.039, 22.621], [0.503, 5.21, 22.622], [2.249, 2.455, 24.386], [9.253, 6.329, 22.909], [3.992, 7.74, 22.426], [9.233, 1.294, 20.762], [4.0, 5.214, 22.621], [5.474, 4.7, 16.821], [9.514, 4.163, 17.147], [7.106, 2.574, 13.842], [3.653, 7.385, 16.527], [0.917, 3.909, 15.141], [2.618, 4.294, 14.793], [1.277, 9.605, 17.566], [3.727, 6.813, 18.416], [8.333, 8.354, 14.642], [-0.203, 6.84, 15.715], [5.896, 2.257, 12.33], [2.42, 8.859, 20.228], [7.524, 5.517, 15.534], [3.468, 5.887, 15.28], [0.294, 9.265, 14.997], [0.216, -0.119, 16.381], [0.459, 1.593, 18.568], [9.776, 6.142, 17.375], [7.691, 4.244, 12.638], [5.783, 5.627, 15.316], [5.796, 4.334, 11.892], [2.368, 4.335, 17.043], [3.643, 9.354, 16.664], [7.921, 2.131, 18.214], [5.478, 7.455, 15.608], [4.742, 10.13, 17.809]]}, "run_times": ["melt and quench of 2 cells with the learned potential PET-MAD, 64 runs (168 atoms): 2,163 to 6,279 s each on 4 vCPUs (AMD EPYC, Intel Xeon).", "r²SCAN relaxation, 128 runs (168 atoms): 108 to 1,215 s each on 16 vCPUs (AMD EPYC, Intel Xeon).", "HSE06 single point, 4 runs (168 atoms): 489 to 774 s each on 16 vCPUs (AMD EPYC)."]}